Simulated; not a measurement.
{"formula": "Sc2Pt2Al3Si", "space_group": "Cm", "property": "orbital make-up of the electronic states", "method": {"name": "r²SCAN, with Löwdin's projections of the states", "program": "our DFT code", "known_error": "In our tests on 61 crystals, our DFT code and VASP agreed within 0.05 eV on a centre and 1 point on a share nine times in ten, but another choice of orbitals often changes a share by 10 to 60% of itself, and typically moves a centre by 0.1 eV, or by 0.3 for an early metal's d and 0.7 for a metal's p."}, "notes": ["Our DFT code projects the states on free atoms' orbitals, made orthogonal by Löwdin's method, and our own script averages over energy, so counts and shares are approximate.", "A shell's centre is the mean energy of the middle 80% of its filled states, over all its element's atoms, and its marks are the means around their 10% and 90% points. Its count includes its share of the bonds, so a formally empty shell has one too.", "Energies are from the Fermi level, and states are counted down to −12 eV, or −17 for Sc 3d, Al 3p and Si 3p. A shell may have gaps between its marks, so its centre is a mean and needn't be a level. Weight in a distant band can pull a mark far out, and the centre too.", "Densities of states are of both spins, and are converged to about 5%, except beside narrow peaks and in dips. Those at the Fermi level are averaged over about 0.1 eV, so beside a steep edge they take in its tail.", "The rest of the states lies in shells that aren't named, such as most elements' outer s, or in no orbital, as between the atoms. Most metals' empty p shells aren't projected on, so their neighbours' counts and shares take in part of that weight.", "The d shell of Sc is wide enough to take in part of the neighbours' states, so its weight in the filled states and at the Fermi level can be too high.", "These states are calculated without spin–orbit coupling, which would split Pt 5d."], "structure": {"cell": {"a": 9.725, "b": 4.168, "c": 6.617, "beta": 90.9}, "sites": [["Sc", "2a", 0, 0, 0], ["Sc", "2a", 0.1527, 0, 0.5117], ["Pt", "2a", 0.282, 0, 0.99], ["Pt", "2a", 0.8687, 0, 0.5124], ["Al", "2a", 0.4349, 0, 0.3003], ["Al", "2a", 0.4494, 0, 0.7019], ["Al", "2a", 0.714, 0, 0.2009], ["Si", "2a", 0.71, 0, 0.8012]], "relaxed_in": "r²SCAN", "starting_structure": "a calculated one from the Open Quantum Materials Database"}, "values": {"filled_shells": {"Sc 3d": {"electrons_per_atom": 1.9, "centre_eV": -2.33, "lower_mark_eV": -6.2, "upper_mark_eV": -0.4}, "Pt 5d": {"electrons_per_atom": 9.0, "centre_eV": -4.58, "lower_mark_eV": -6.1, "upper_mark_eV": -2.7}, "Al 3p": {"electrons_per_atom": 2.4, "centre_eV": -3.67, "lower_mark_eV": -7.9, "upper_mark_eV": -0.8}, "Si 3p": {"electrons_per_atom": 3.0, "centre_eV": -4.1, "lower_mark_eV": -7.3, "upper_mark_eV": -1.1}}, "states_at_the_fermi_level_per_eV_per_atom": 0.24, "mean_states_per_eV_per_atom_in_ranges_from_the_fermi_level": {"−1.5 to 0 eV": 0.42, "−0.3 to 0 eV": 0.25, "0 to 0.3 eV": 0.23, "0 to 1.5 eV": 0.5}, "shares_at_the_fermi_level_percent": {"Sc 3d": 48, "Al 3p": 24, "Pt 5d": 10, "Si 3p": 7, "the rest": 11}, "states_at_the_fermi_level_per_eV_per_atom_of_its_element": {"Sc 3d": 0.46, "Pt 5d": 0.099, "Al 3p": 0.16, "Si 3p": 0.12}}, "ground_state": {"method": "r²SCAN", "program": "our DFT code", "energy_above_hull_meV_per_atom": 36, "magnetic_order": "none"}, "notes_on_the_results": {"notes": ["Within 1.5 eV of the Fermi level the density of states, per eV and atom and averaged over about 0.1 eV, is highest (0.82) at +1.00 eV. Within 1.5 eV of the Fermi level it is lowest (0.22) at +0.20 eV."]}, "run_times": {"this_property": ["Our DFT code, r²SCAN single point with density of states (8 atoms, 486 k-points, 2,890-point k-mesh for the density of states): 52 s on 16 vCPUs (AMD EPYC)."]}}